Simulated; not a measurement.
{"formula": "CuFe(PO4)2", "space_group": "P2_1/m", "property": "Bader charges", "method": {"name": "r²SCAN+U (U = 3 eV on Cu and 2.5 eV on Fe), with Bader's analysis of the density", "program": "our DFT code", "known_error": "In our tests on over 100 crystals, our DFT code's and VASP's mean charges of an element differed by 0.01 e in the median, and by about 0.3 e at most, in perchlorates, where our DFT code's match a calculation with all the electrons."}, "notes": ["Sites are numbered by element in the order of the structure's list, and are given only where an element's atoms differ by 0.05 e or more.", "A Bader charge is not an oxidation state: in a salt it's usually smaller, and in an alloy it also counts how the atoms share the space.", "Our own script averages the atoms' charges, and gives any maximum of the density on a bond between two like atoms of a non-metal or metalloid to those atoms.", "The remaining notes are on the crystal's structure and ground state.", "In our tests on oxides, the gap in r²SCAN with a U missed measured ones by 0.5 eV on average, and was about as often too wide as too narrow.", "r²SCAN+U can choose the wrong magnetic order, or give one to a crystal that really has none."], "values": {"mean_charges_e": {"Cu": 1.39, "Fe": 2.04, "P": 3.87, "O": -1.4}, "charges_of_unlike_sites_e": {"O1": -1.49, "O2": -1.25, "O3": -1.43, "O4": -1.37, "O5": -1.35, "O6": -1.46}, "mean_basin_volumes_Å3": {"Cu": 10.2, "Fe": 8.0, "P": 2.8, "O": 14.9}}, "structure": {"cell": {"a": 4.921, "b": 5.89, "c": 10.001, "beta": 95.53}, "sites": [["Cu", "2e", 0.1466, 0.25, 0.1932], ["Fe", "2e", 0.444, 0.25, 0.7071], ["P", "2e", 0.6153, 0.25, 0.3996], ["P", "2e", 0.948, 0.25, 0.8932], ["O", "2e", 0.2446, 0.25, 0.8716], ["O", "2e", 0.2989, 0.25, 0.3646], ["O", "2e", 0.6514, 0.25, 0.5522], ["O", "2e", 0.9034, 0.25, 0.0429], ["O", "4f", 0.2279, 0.556, 0.1796], ["O", "4f", 0.2623, 0.5379, 0.6607]], "relaxed_in": "r²SCAN+U (U = 3 eV on Cu and 2.5 eV on Fe)", "starting_structure": "a calculated one from the Materials Project"}, "ground_state": {"method": "r²SCAN+U", "program": "our DFT code", "energy_above_hull_meV_per_atom": 90, "magnetic_order": "antiferromagnetic"}, "run_times": {"this_property": ["Our DFT code, r²SCAN+U single point with Bader charges (48 atoms, 189 k-points, spin-polarised): 2.7 min on 32 vCPUs (AMD EPYC)."]}}